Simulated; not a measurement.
{"formula": "Li2ZnF4", "space_group": "C2/m", "property": "band gap", "method": {"name": "HSE06, without phonons or spin–orbit coupling, but for the values that name the coupling", "program": "dft"}, "notes": ["HSE06's band edges were sought on its k-mesh, at points where the ground state's bands lie at or near their edges, and where its own levels pointed to a narrower gap. So a place that symmetry doesn't fix is usually taken from those bands, and is only rough.", "Coordinates of k are in the reciprocal axes of the conventional cell."], "caution": "The crystal's structure or ground state is in some doubt; see the notes after the results.", "values": {"band_gap_eV": 7.63, "gap_type": "indirect", "valence_top_at": "near k = (0, 0.31, 0.5)", "conduction_bottom_at": "Γ", "least_direct_gap_eV": 7.68, "least_direct_gap_at": "Γ", "band_gap_with_spin_orbit_eV": 7.63}, "structure": {"cell": {"a": 10.639, "b": 3.148, "c": 4.928, "beta": 106.27}, "sites": [["Li", "4i", 0.3456, 0, 0.4589], ["Zn", "2a", 0, 0, 0], ["F", "4i", 0.157, 0, 0.338], ["F", "4i", 0.4336, 0, 0.1902]], "relaxed_in": "r²SCAN", "starting_structure": "a calculated one from the Alexandria database"}, "ground_state": {"method": "r²SCAN", "program": "dft", "energy_above_hull_meV_per_atom": 26, "band_gap_eV": 5.85, "magnetic_order": "none"}, "notes_on_the_results": {"notes": ["Spin–orbit coupling doesn't change the gap in r²SCAN on this structure, and so is taken not to change HSE06's.", "The remaining notes are on the crystal's structure and ground state.", "Learned potentials relaxed some other structures of this formula and put them higher, and DFT didn't calculate them, so one may still be lower."], "on_the_method": {"known_error": "In our tests on 19 halides to which it gave over 6 eV, HSE06 was 2 eV narrower than the measured gap on average."}}, "run_times": {"this_property": ["HSE06 single point with band energies (7 atoms, 72 k-points, bands at 5 k-points): 7 s on 16 vCPUs (Intel Xeon).", "r²SCAN+SOC single point with band energies (7 atoms, 135 k-points, with a search for the band edges over many further k-points): 5 s on 16 vCPUs (Intel Xeon).", "Together these used 3.2 vCPU-minutes.", "Of these, the runs added for a study of the band edges with spin–orbit coupling (methods run: r²SCAN+SOC) used 80 vCPU-seconds.", "A calculation may also rest on runs that weren't added for it."]}}